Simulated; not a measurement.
{"formula": "SrLaFeTiO6", "space_group": "F-43m", "property": "refractive index and optical absorption", "method": {"name": "r²SCAN+U by independent particles, moved to HSE06's gap, without excitons, local fields, phonons or spin–orbit coupling", "program": "dft", "known_error": "We have no test on magnets, and in our tests on 54 other crystals with direct gaps over 1.2 eV, it missed the refractive index measured below the gap by 3% on average."}, "notes": ["In a magnet one shift for all transitions is crude, and those within an ion's own shell, which colour many such crystals, are missing. Its magnetic order, with its orbitals, has less symmetry than the given structure, and so adds to any difference between polarisations. Domains, or warmth, would average that part out. r²SCAN+U misplaces the f levels of La, so the transitions from or to them are unreliable.", "The onsets share the error of HSE06's gap. In our tests on 44 magnetic insulators of 3d metals, HSE06 missed the measured gap, mostly an edge of absorption, by 0.7 eV on average, and was usually too wide.", "The remaining notes are on the crystal's structure and ground state.", "In our tests on oxides, the gap in r²SCAN with a U missed measured ones by 0.5 eV on average, and was about as often too wide as too narrow.", "r²SCAN+U can choose the wrong magnetic order, or give one to a crystal that really has none."], "caution": "Some of these results are doubtful; see the notes after them.", "values": {"refractive_index_at_long_wavelengths": 2.23, "electronic_permittivity": 4.96, "refractive_index_at_589_nm": 2.31, "abbe_number": 20, "onset_of_direct_absorption_at_1_per_μm_eV": 3.51, "onset_above_band_gap_eV": 0.11, "onset_of_direct_absorption_at_10_per_μm_eV": 4.54, "direct_absorption_at_589_nm_per_μm": 0, "efficiency_of_an_ideal_solar_cell_0.5_μm_thick_by_direct_absorption_percent": 1.2}, "structure": {"cell": {"a": 7.842}, "sites": [["Sr", "4a", 0, 0, 0], ["La", "4b", 0.5, 0.5, 0.5], ["Fe", "4c", 0.25, 0.25, 0.25], ["Ti", "4d", 0.75, 0.75, 0.75], ["O", "24g", 0.5029, 0.25, 0.25]], "relaxed_in": "r²SCAN+U (U = 2.5 eV on Fe and 1.4 eV on Ti)", "starting_structure": "a calculated one from the Materials Project"}, "ground_state": {"method": "r²SCAN+U", "program": "dft", "energy_above_hull_meV_per_atom": 43, "magnetic_order": "antiferromagnetic"}, "notes_on_the_results": {"notes": ["Every transition is moved up by 0.94 eV, which makes the least direct gap 3.46 eV, as in HSE06. The band gap in HSE06 is 3.41 eV, and without phonons nothing is absorbed between the two.", "The transition across r²SCAN+U's least direct gap is weak: its Kane energy 2|p|²/m is 0.20 eV, as a mean over polarisations. That is summed over the 2 transitions within about 0.03 eV of the lowest. The first transition at that point whose mean Kane energy is 1 eV or more lies 1.35 eV higher.", "Some polarisation reaches 1 per μm at 3.50 eV, and at 3.64 eV all of them do, a spread of 0.14 eV.", "Up to 10 eV, the mean ε₂, smoothed, has peaks of 0.68 at 3.7 eV, 7.7 at 5.2 eV, 5.9 at 6.1 eV and 7.1 at 8.5 eV.", "The order of its spins splits polarisations that the given structure makes alike, so the spread of the onsets is unsure, and the birefringence may owe something to that order."]}, "run_times": {"this_property": ["HSE06 single point with band energies (20 atoms, 32 k-points, bands at 1 k-point, spin-polarised): 71 s on 16 vCPUs (Intel Xeon).", "r²SCAN+U single point with independent-particle optics, 2 runs (20 atoms, 256 k-points, spin-polarised): 67 s (1 k-point for the optics, 85 empty bands) and 11 min (109 empty bands) on 16 vCPUs (AMD EPYC).", "Together these used 3.5 vCPU-hours."]}}